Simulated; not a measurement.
{"formula": "Tl2S", "space_group": "R3", "property": "an insulator's quasiparticle gap, with spin–orbit coupling", "method": {"name": "G₀W₀ with spin–orbit coupling, starting from the crystal as relaxed in r²SCAN+rVV10", "program": "dft", "run_in": "G₀W₀ with spin–orbit coupling", "as_run": ["G₀W₀ from r²SCAN, by the DFT code, on the structure that r²SCAN+rVV10 relaxed in the DFT code, with the screening's full dependence on frequency and without phonons. Each band edge is then moved as spin–orbit coupling moves it in r²SCAN."], "by_quantity": ["band gap, least direct gap: G₀W₀ from r²SCAN, plus r²SCAN's shift by spin–orbit coupling"], "in_general": "One step of many-body perturbation theory corrects the band edges, usually r²SCAN's. With elements beyond Ni, each then moves as spin–orbit coupling moves it in r²SCAN. Excitons and phonons are left out. On 23 heavy-atom crystals it missed measured gaps by 0.2 eV on average and 0.9 at worst, mostly too wide. Beyond those, CsF's was 0.8 too narrow. Copper's filled d levels make gaps about 1 eV too narrow, probably partly because our basis is incomplete. The DFT code calculates the quasiparticle levels, and r²SCAN's with and without the coupling. Our own scripts extrapolate the first in plane waves and k-points, interpolate them onto the crystal's denser bands, and add the coupling's effect.", "caveats": ["No parameter was fitted to measurement, but r²SCAN is G₀W₀'s usual start here because it came nearest to measured gaps in tests, which may have included this crystal."]}, "notes": ["G₀W₀ from r²SCAN, by the DFT code, on the structure that r²SCAN+rVV10 relaxed in the DFT code, with the screening's full dependence on frequency and without phonons. Each band edge is then moved as spin–orbit coupling moves it in r²SCAN."], "structure": {"cell": {"a": 12.185, "c": 18.175}, "sites": [["Tl", "9b", 0.0758, 0.8754, 0], ["Tl", "9b", 0.0918, 0.5611, 0.9788], ["Tl", "9b", 0.0926, 0.5666, 0.3093], ["Tl", "9b", 0.197, 0.4231, 0.8488], ["Tl", "9b", 0.202, 0.0775, 0.8268], ["Tl", "9b", 0.2041, 0.0809, 0.4933], ["S", "3a", 0, 0, 0.1147], ["S", "3a", 0, 0, 0.3818], ["S", "3a", 0, 0, 0.7142], ["S", "9b", 0.0021, 0.6601, 0.1021], ["S", "9b", 0.0074, 0.3413, 0.7239]], "relaxed_in": "r²SCAN+rVV10", "starting_structure": "a measured one from the Crystallography Open Database"}, "values": {"band_gap_by_G₀W₀_plus_r²SCAN's_shift_by_spin–orbit_coupling_in_eV": 1.43, "least_direct_gap_by_G₀W₀_plus_r²SCAN's_shift_by_spin–orbit_coupling_in_eV": 1.55, "excess_of_the_least_direct_gap_over_the_band_gap_by_G₀W₀_plus_r²SCAN's_shift_by_spin–orbit_coupling_in_eV": 0.12}, "notes_on_the_results": {"notes": ["Band gap in G₀W₀, with spin–orbit coupling: 1.43 eV, indirect, from Γ to a point near k = (0.38, 0.15, 0.54). The least direct gap is 1.55 eV, at a point near k = (0.13, 0.16, 0.37). Here k is in the reciprocal axes of the conventional cell. Without the coupling the band gap is 1.58 eV. The steps and the error that follow are of that gap.", "In r²SCAN without rVV10, G₀W₀'s two edge states lie 1.19 eV apart. With bare exact exchange in place of r²SCAN's exchange and correlation they would lie 5.5 eV apart, so screening takes back 3.9 eV. The quasiparticles' weights Z are 0.76 at the top and 0.79 at the bottom.", "Convergence: 8 k-points, with the screening and the empty bands cut off at 100 eV, give an unconverged 1.41 eV. Extrapolating the mesh, from 4 and 8 points, changes that by +0.03 eV. Extrapolating the basis, by runs with harder PAW files and cutoffs of up to 260 eV on a coarser mesh, and by a remainder that is fitted to higher cutoffs in small cells, changes it by +0.14 eV. The numerical error is about ±0.06 eV, mostly from the basis."], "on_the_method": {"caveats": ["The numerical error is about ±0.06 eV, mostly from the basis."], "uncertainty_of_the_calculation": {"band gap": "0.06 eV"}}}, "run_times": {"this_calculation": ["G₀W₀@r²SCAN quasiparticle energies with their ground state, 2 runs (27 atoms): 20 s (4 k-points, 1,913 bands, 100 eV screening cutoff) and 80 s (1 k-point, 3,965 bands, 165 eV screening cutoff) on 16 vCPUs (AMD EPYC).", "G₀W₀@r²SCAN quasiparticle energies with their ground state, 2 runs (27 atoms): 37 s (2×2×2 k-mesh, 1,913 bands, 100 eV screening cutoff) and 1.7 min (1 k-point, 7,632 bands, 260 eV screening cutoff) on 60 vCPUs (AMD EPYC).", "G₀W₀@r²SCAN quasiparticle energies with their ground state, 2 runs (27 atoms, 1 k-point): 83 s (1,913 bands, 100 eV screening cutoff) and 2.5 min (2,119 bands, 105 eV screening cutoff) on 4 vCPUs (AMD EPYC).", "r²SCAN single point (27 atoms, 3×3×3 k-mesh): 56 s on 4 vCPUs (AMD EPYC).", "r²SCAN single point (27 atoms, 50 k-points): 26 s on 16 vCPUs (AMD EPYC).", "r²SCAN single point with band energies, 5 runs (27 atoms, 3×3×3 k-mesh): from 7 s (bands at 3 k-points) to 41 s (bands at 50 k-points) on 16 vCPUs, summing to 1.9 min.", "r²SCAN+SOC single point with band energies (27 atoms, 3×3×3 k-mesh, with a search for the band edges over many further k-points): 35 s on 16 vCPUs (AMD EPYC).", "r²SCAN+rVV10 single point with band energies (27 atoms, 3×3×3 k-mesh, bands at 3 k-points): 13 s on 16 vCPUs (Intel Xeon).", "Together these used 3.9 vCPU-hours."]}}